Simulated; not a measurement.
{"formula": "CaScAgIn", "space_group": "F-43m", "property": "orbital make-up of the electronic states", "method": {"name": "r²SCAN, with Löwdin's projections of the states", "program": "our DFT code", "known_error": "In our tests on 61 crystals, our DFT code and VASP agreed within 0.05 eV on a centre and 1 point on a share nine times in ten, but another choice of orbitals often changes a share by 10 to 60% of itself, and typically moves a centre by 0.1 eV, or by 0.3 for an early metal's d and 0.7 for a metal's p."}, "notes": ["Our DFT code projects the states on free atoms' orbitals, made orthogonal by Löwdin's method, and our own script averages over energy, so counts and shares are approximate.", "A shell's centre is the mean energy of the middle 80% of its filled states, over all its element's atoms, and its marks are the means around their 10% and 90% points. Its count includes its share of the bonds, so a formally empty shell has one too.", "Energies are from the Fermi level, and states are counted down to −12 eV, or −17 for Sc 3d, In 5s and In 5p. A shell may have gaps between its marks, so its centre is a mean and needn't be a level. Weight in a distant band can pull a mark far out, and the centre too.", "Densities of states are of both spins, and are converged to about 5%, except beside narrow peaks and in dips. Those at the Fermi level are averaged over about 0.1 eV, so beside a steep edge they take in its tail.", "The rest of the states lies in shells that aren't named, such as most elements' outer s, or in no orbital, as between the atoms. Most metals' empty p shells aren't projected on, so their neighbours' counts and shares take in part of that weight.", "The empty d shell of Ca is projected on for the shares, and not for the counts.", "The d shells of Ca and Sc are wide enough to take in part of the neighbours' states, so their weight in the filled states and at the Fermi level can be too high.", "These states are calculated without spin–orbit coupling, which would split In 5p."], "values": {"filled_shells": {"Sc 3d": {"electrons_per_atom": 1.7, "centre_eV": -1.35, "lower_mark_eV": -4.5, "upper_mark_eV": -0.2}, "Ag 4d": {"electrons_per_atom": 9.8, "centre_eV": -4.88, "lower_mark_eV": -5.0, "upper_mark_eV": -4.5}, "In 5s": {"electrons_per_atom": 1.4, "centre_eV": -5.56, "lower_mark_eV": -6.6, "upper_mark_eV": -2.9}, "In 5p": {"electrons_per_atom": 3.2, "centre_eV": -1.59, "lower_mark_eV": -4.0, "upper_mark_eV": -0.4}}, "states_at_the_fermi_level_per_eV_per_atom": 0.58, "mean_states_per_eV_per_atom_in_ranges_from_the_fermi_level": {"−1.5 to 0 eV": 0.66, "−0.3 to 0 eV": 0.55, "0 to 0.3 eV": 0.52, "0 to 1.5 eV": 0.95}, "shares_at_the_fermi_level_percent": {"Sc 3d": 44, "In 5p": 25, "Ca 3d": 16, "Ag 4d": 3, "In 5s": 1, "the rest": 12}, "states_at_the_fermi_level_per_eV_per_atom_of_its_element": {"Ca 3d": 0.36, "Sc 3d": 1.0, "Ag 4d": 0.067, "In 5s": 0.013, "In 5p": 0.58}}, "structure": {"cell": {"a": 7.233}, "sites": [["Ca", "4a", 0, 0, 0], ["Sc", "4b", 0.5, 0.5, 0.5], ["Ag", "4c", 0.25, 0.25, 0.25], ["In", "4d", 0.75, 0.75, 0.75]], "relaxed_in": "r²SCAN", "starting_structure": "a calculated one from the Alexandria database"}, "ground_state": {"method": "r²SCAN", "program": "our DFT code", "energy_above_hull_meV_per_atom": 61, "magnetic_order": "none"}, "notes_on_the_results": {"notes": ["Within 1.5 eV of the Fermi level the density of states, per eV and atom and averaged over about 0.1 eV, is highest (2.04) at +1.25 eV. Within 1.5 eV of the Fermi level it is lowest (0.22) at +0.35 eV."]}, "run_times": {"this_property": ["Our DFT code, r²SCAN single point with density of states, 2 runs (4 atoms, 9×9×9 k-mesh, 16×16×16 k-mesh for the density of states): 19 to 20 s each on 4 vCPUs (AMD EPYC).", "Of these, the runs added for the analysis of the shells (methods run: r²SCAN) used 76 vCPU-seconds.", "Of these, the runs added for the analysis of the Fermi level (methods run: r²SCAN) used 80 vCPU-seconds.", "A calculation may also rest on runs that weren't added for it."]}}